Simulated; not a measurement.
{"film": "amorphous In–Ga–Zn oxide (In:Ga:Zn = 5:1:6)", "defect": "one added H", "method": "Plane-wave PAW DFT in VASP 6.6.1, with the potentials In_d, Ga_d_GW, Zn, O and H, at 450 eV, in a periodic amorphous cell of about 72 metal atoms, made self-consistent at the one k-point (¼, ¼, ¼). Each run begins with a rough one in PBEsol, which in a charged cell gives a BRMIX warning, as it starts from neutral atoms. Every run is a single point at a structure that r²SCAN relaxed in our DFT code, in a cell that a learned potential had quenched. A defect's structure is a minimum from a search about one site. It needn't be the lowest there, nor its charge the stable one. The cell has one defect for about 100 O, and a uniform background cancels any charge. Its O are matched to the perfect film's by the least movement, which also names any vacant site, and a distance from the defect is from the nearest of that site and its H. r²SCAN and LAK are meta-GGAs, and HSE06 is a screened hybrid. A quadrupole coupling, as NMR sees it, is C_Q = eQV_zz/h, where V_zz is the largest principal value in size of the electric field gradient at the nucleus, with the atoms at rest and no spin. η is that tensor's asymmetry, from 0 to 1, and near 1 the sign of C_Q means little. Q is 2.85783 for ²H, −25.58 for ¹⁷O, 772 for ¹¹⁵In, 107 for ⁷¹Ga and 122 for ⁶⁷Zn, in mb (Pyykkö, Mol. Phys. 116, 1328, 2018), the last good to 8%. The cores are frozen, so their polarisation is left out. The atoms described are any H, any hydroxyl's O, the nearest metal to any H on metal and, where electrons are trapped, the nearby metal or pair of metals whose spheres gain most s electrons in r²SCAN. Beside an H, those must also match the metals that hold the electrons in our DFT code. If that leaves no O or no metal, the most changed one is added, which is that within 4 Å whose 1s level the defect moves most, up or down. In, Ga and Zn count as bonded to O within 2.65, 2.35 and 2.5 Å, and to H within 2.45, 2.2 and 2.25, and H to O within 1.3.", "film's_making": "The film is modelled by 7 cubic, periodic and stoichiometric cells of 162 atoms, with no surface and no hydrogen of their own. A learned potential cooled each from a melt, at 10 K/ps from 1,900 to 700 K, at no pressure. 1 more of this film's cells was dropped for beginning to crystallise. r²SCAN relaxed the cells to zero pressure, though a cube keeps a shear stress of about 1 GPa, and aged them: it put a vacancy (neutral, and +2) or a proton at each O, or a hydride beside each metal atom, relaxed, undid that and relaxed again, and kept any form that was over 0.04 eV lower with no O–O or metal–metal bond. A wider search can still find lower ones. A sputtered or ALD film isn't made so, and its structure may differ.", "known_errors": "Against PySCF's r²SCAN with all electrons in 11 small molecules, the gradients at In, Ga and Zn were on average 10 to 12% too small with the usual potentials, and 2 to 4% with semicore ones, which free the next s and p shells. With either they were about 4% too small at O, and 3% too large at H. In four cells of amorphous InGaZnO₄, semicore potentials raised In's by 10%, Ga's by 9% and Zn's by 4%. No value here is corrected for that. In five defects' cells with the usual potentials, a cutoff of 600 eV or four k-points moved an element's in r²SCAN by under 1% on average. No larger cell was tried, and no second code has repeated a film.", "lab_check": "Against seven measured couplings of Zn, Ga and O in crystalline oxides and hydroxides, r²SCAN's median miss was 20%, which misses our bar of 15%, LAK's 20% and HSE06's 18%. r²SCAN's were 20 to 26% too small at three Ga, 43% at the one Zn, and up to 17% too large at three O. With semicore potentials, which we tried afterwards, its median miss was 18%. We found none at In or H, or in a film.", "series": "Quadrupole couplings: added H atoms in amorphous In–Ga–Zn oxide (In:Ga:Zn = 5:1:6)", "cell": {"name": "cell 4, site 151", "atoms_with_no_defect": "In30 Ga6 Zn36 O90", "side_Å": 12.75, "film's_density_g/cm³": 6.14}, "charge": "−1", "hydrogen_is": "H on metal", "atoms_within_4_Å_of_the_defect_or_described_below,_by_their_numbers_in_this_cell,_xyz_in_Å": "H 162: 0.00 0.00 0.00; Zn 50: -1.46 0.47 1.05; In 2: 1.96 -0.23 -0.12; In 9: -1.19 -0.46 -1.82; O 92: 1.08 -1.10 -1.89; O 109: -0.11 1.69 1.93; O 108: -2.50 0.57 -0.59; O 151: -1.10 -2.36 -0.78; O 103: -1.28 -1.14 2.20; O 113: 2.07 1.83 -0.50; O 102: 2.04 -0.25 1.98; O 118: -0.57 1.85 -2.49; Zn 36: 1.19 2.73 1.10; Ga 30: 0.49 -2.87 -1.55; In 11: 0.32 0.04 3.29; Zn 39: 0.87 2.85 -1.62; In 29: -1.26 -2.95 1.18; Zn 68: -2.24 2.31 -1.71; O 156: -2.88 1.67 1.94; Zn 52: 1.60 -0.51 -3.62", "about_this_form": ["This form came from a search for H on metal, which usually isn't the lowest at this charge: in r²SCAN a hydroxyl beside a metal–metal bond is often lower."], "nuclei": [{"nucleus": "²H of atom 162", "is": "an H on metal", "neighbours_(and_how_many_O_each_metal_has)": "Zn at 1.86 Å (4 O), In at 1.98 Å (4 O), In at 2.23 Å (6 O); nearest O at 2.44 and 2.57 Å", "C_Q_MHz": {"r²SCAN": 0.038, "LAK": 0.04, "HSE06": 0.04}, "η": {"r²SCAN": 0.7, "LAK": 0.71, "HSE06": 0.66}}, {"nucleus": "¹⁷O of atom 92", "is": "the most changed O within 4 Å", "neighbours_(and_how_many_O_each_metal_has)": "Ga at 1.89 Å (4 O), Zn at 1.90 Å (4 O), In at 2.17 Å (4 O), In at 2.36 Å (6 O)", "from_the_defect_Å": 2.44, "in_the_perfect_film": "Ga at 1.92 Å (4 O), Zn at 1.96 Å (5 O), In at 2.12 Å (4 O), In at 2.40 Å (6 O)", "moved_from_there_Å": 0.29, "in_the_perfect_film_in_r²SCAN": {"C_Q_MHz": -2.65, "η": 0.87}, "C_Q_MHz": {"r²SCAN": 3.08, "LAK": 2.93, "HSE06": 3.19}, "η": {"r²SCAN": 0.19, "LAK": 0.23, "HSE06": 0.19}}, {"nucleus": "⁶⁷Zn of atom 50", "is": "the nearest metal to an H on metal", "neighbours": "O at 1.95, 1.99, 2.01 and 2.06 Å; H at 1.86 Å; nearest metal Zn at 2.85 Å", "from_the_defect_Å": 1.86, "in_the_perfect_film": "O at 1.90, 1.92, 2.00 and 2.01 Å; nearest metal Zn at 2.80 Å", "moved_from_there_Å": 0.29, "in_the_perfect_film_in_r²SCAN": {"C_Q_MHz": -21.0, "η": 1.0}, "C_Q_MHz": {"r²SCAN": -14.2, "LAK": -14.2, "HSE06": -14.6}, "η": {"r²SCAN": 0.51, "LAK": 0.52, "HSE06": 0.51}}], "other_atoms_within_4_Å": {"columns": "the atom (and its neighbours), its distance from the defect in Å, C_Q in MHz in the perfect film in r²SCAN, the same here in r²SCAN, LAK and HSE06, and η here in r²SCAN", "rows": ["In 2 (4 O and 1 H, was 4 O) 1.98 174 149 148 158 0.45", "In 9 (6 O and 1 H, was 6 O) 2.23 -367 -303 -301 -321 0.77", "O 109 (InZn3) 2.57 -2.81 -2.82 -2.70 -2.87 0.33", "O 108 (In2Zn2) 2.63 3.94 -3.58 -3.30 -3.87 0.83", "O 151 (In2Ga) 2.72 5.04 5.10 4.80 5.30 0.40", "O 103 (In2Zn2) 2.79 -2.00 2.42 2.17 2.56 0.77", "O 113 (InZn3) 2.81 -2.66 1.98 1.85 -2.14 0.99", "O 102 (In3Zn) 2.85 -3.12 2.61 2.52 2.68 0.47", "O 118 (In2Zn2) 3.15 -2.30 -2.12 -1.96 -2.26 0.63", "Zn 36 (4 O) 3.18 -26.0 -25.9 -26.3 -27.3 0.82", "Ga 30 (4 O) 3.29 22.2 17.9 17.9 18.6 0.48", "In 11 (6 O) 3.30 176 189 188 200 0.44", "Zn 39 (4 O) 3.39 18.9 17.0 17.3 17.6 0.85", "In 29 (4 O) 3.42 195 150 149 158 0.81", "Zn 68 (4 O) 3.64 -29.3 -24.6 -24.8 -26.0 0.69", "O 156 (InZn3) 3.86 -2.38 -2.56 -2.41 -2.67 0.48", "Zn 52 (4 O, was 5 O) 3.99 -18.2 -22.7 -23.0 -23.8 0.50"]}, "run_times": ["r²SCAN ground state, with core levels and field gradients, in VASP, 2 runs (162 to 163 atoms): 558 to 670 s each on 16 vCPUs (AMD EPYC).", "LAK ground state, with core levels and field gradients, in VASP (163 atoms): 764 s on 16 vCPUs (AMD EPYC).", "HSE06 ground state, with core levels and field gradients, in VASP (163 atoms): 2,990 s on 16 vCPUs (AMD EPYC)."]}